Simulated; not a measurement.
{"formula": "Sr2Ca(BO3)2", "space_group": "R-3m", "property": "band gap under pressure", "method": {"name": "r²SCAN, from cells of slightly less and more volume with the shape and atoms relaxed, at 0 K", "program": "dft", "known_error": "In our tests of r²SCAN on nine mostly stiff crystals without moments, the gap's dE/d ln V was on average 1.0 eV from the measured one and its dE/dP 7 meV per GPa, though a soft crystal's error per GPa can be many times that."}, "notes": ["The remaining notes are on the crystal's structure and ground state.", "The gap in r²SCAN is typically 20 to 30% too narrow, by our tests."], "caution": "Some of these results are doubtful; see the notes after them.", "structure": {"cell": {"a": 5.293, "c": 17.506}, "sites": [["Sr", "6c", 0, 0, 0.2103], ["Ca", "3a", 0, 0, 0], ["B", "6c", 0, 0, 0.4224], ["O", "18h", 0.1504, 0.8496, 0.5773]], "relaxed_in": "r²SCAN", "starting_structure": "a calculated one from the Open Quantum Materials Database"}, "values": {"gap_slope_with_pressure_meV_per_GPa": 56.5, "gap_slope_with_log_volume_eV": -5.13, "least_direct_gap_slope_with_log_volume_eV": -5.13, "hydrostatic_bulk_modulus_GPa": 90.9}, "ground_state": {"method": "r²SCAN", "program": "dft", "energy_above_hull_meV_per_atom": 30, "band_gap_eV": 4.18, "magnetic_order": "none"}, "notes_on_the_results": {"notes": ["With 2% less and more volume (steps of 0.02 in ln V), and the shape and atoms relaxed, the pressure changes by +1.89 and −1.75 GPa, which is a bulk modulus of 90.9 GPa. Each 1% of volume changes a by 0.19% and c by 0.62%.", "The r²SCAN gap changes by +103 meV when squeezed and by −102 meV when stretched, so dE/d ln V is −5.13 eV and dE/dP is 56.5 meV per GPa.", "The gap stays direct, so the least direct gap has nearly the same slope.", "A small strain leads to a lower energy, so the structure may be unstable, and these results are for it with its symmetry kept.", "The remaining notes are on the crystal's structure and ground state.", "Another structure of this formula, one from OQMD in space group C2/m, lies 27 meV per atom below the crystal."]}, "run_times": {"this_property": ["r²SCAN relaxation in a fixed cell, 7 runs (11 atoms, 245 k-points): from 4 s (2 steps) to 9 s (5 steps) on 16 vCPUs (AMD EPYC), summing to 48 s.", "r²SCAN single point with band energies, 3 runs (11 atoms, 108 k-points, bands at 39 k-points): 8 s each on 4 vCPUs (Intel Xeon), summing to 24 s.", "Together these used 14 vCPU-minutes."]}}